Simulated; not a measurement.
{"formula": "Ga2Se3", "space_group": "Cc", "property": "relaxed structure and ground state", "method": {"name": "MS2", "program": "VASP 6.6.1", "in_general": "The crystal is relaxed with density functional theory in VASP, a plane-wave PAW code, using MS2, a meta-GGA functional, with spin. DFT starts from a learned potential's guess (PET-MAD or PET-OMat) where that lies near the starting structure, and from the starting structure too where the guess goes far. A few collinear magnetic orders are tried wherever a moment survives, and the relaxation keeps the starting symmetry unless such an order lowers it. All this is at 0 K, for perfectly ordered crystals, without zero-point energy, spin–orbit coupling, a Hubbard U or long-range dispersion forces. VASP gives the energies, forces and stresses, and our own optimiser moves the atoms and the cell, with the stress corrected for the finite cutoff. In our tests, runs on one structure settled in states up to 0.17 eV per atom apart, and volumes were up to 8% too small."}, "structure": {"cell": {"a": 6.725, "b": 11.801, "c": 6.684, "beta": 108.66}, "sites": [["Ga", "4a", 0, 0.0858, 0], ["Ga", "4a", 0.0328, 0.2509, 0.5041], ["Se", "4a", 0.1338, 0.414, 0.3602], ["Se", "4a", 0.1457, 0.2572, 0.8902], ["Se", "4a", 0.1618, 0.0777, 0.3849]], "relaxed_in": "MS2", "starting_structure": "a measured one from the Crystallography Open Database", "before_relaxation": {"space_group": "Cc", "cell": {"a": 6.66, "b": 11.65, "c": 6.66, "beta": 108.12}, "sites": [["Ga", "4a", 0, 0.0798, 0], ["Ga", "4a", 0.0301, 0.2568, 0.5033], ["Se", "4a", 0.1312, 0.4207, 0.3632], ["Se", "4a", 0.1411, 0.2572, 0.8927], ["Se", "4a", 0.1678, 0.0818, 0.3884]]}}, "values": {"volume_Å3_per_atom": 25.13, "density_g_per_cm3": 4.97, "formation_energy_eV_per_atom": -0.591, "band_gap_eV": 1.57, "least_direct_gap_eV": 1.57, "magnetic_order": "none"}, "measured": ["Measured at an unlisted temperature: a = 6.660 Å, b = 11.650 Å, c = 6.660 Å and β = 108.12° (Acta Crystallographica C 39, 968, 1983; COD 2020137). The relaxed volume is 2.3% larger. In the measured cell, the relaxed fractional coordinates put every atom within 0.08 Å of its measured place."], "notes_on_the_results": {"notes": ["Relaxed Ga₂Se₃: space group Cc, 10 atoms in the primitive cell, 25.13 Å³ per atom, 4.97 g/cm³", "Neighbours: Ga1 has 4 Se (1 at 2.34, 1 at 2.45 and 2 at 2.46 Å) [GaSe₄ tetrahedron, angles 102 to 118°]. Ga2 has 4 Se (1 at 2.35, 2 at 2.45 and 1 at 2.47 Å) [GaSe₄ tetrahedron, angles 105 to 112°]. Se1 has 2 Ga at 2.34 and 2.35 Å (104° apart). Se2 has 3 Ga (1 at 2.45, 1 at 2.46 and 1 at 2.47 Å). Se3 has 3 Ga (2 at 2.45 and 1 at 2.46 Å). The shortest Ga–Ga distance is 3.69 Å.", "Formation energy: −0.591 eV per atom, from α-Ga (space group Cmce) and trigonal Se (space group P3_121).", "Magnetism: no moments survive from a start with parallel spins.", "Band gap (MS2): 1.57 eV, direct, at Γ."]}, "run_times": {"this_calculation": ["VASP, MS2 single point (10 atoms, 3×3×3 k-mesh, spin-polarised, light settings): 4.0 min on 4 vCPUs (Intel Xeon).", "VASP, MS2 single point (10 atoms, 100 k-points): 2.6 min on 16 vCPUs (AMD EPYC).", "The learned potential PET-OMat, finite-difference Hessian to precondition DFT's relaxation (10 atoms): 8 s on 4 vCPUs (AMD EPYC).", "VASP, MS2 relaxation (10 atoms, 3×3×3 k-mesh, 3 steps): 5.5 min on 16 vCPUs (AMD EPYC).", "VASP, MS2 single point with band energies (10 atoms, 36 k-points, bands at 73 k-points): 4.5 min on 16 vCPUs (AMD EPYC).", "Together these used 3.6 vCPU-hours."]}}